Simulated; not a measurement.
{"formula": "MgMnCm2O6", "space_group": "P2_1/c", "property": "Bader charges", "method": {"name": "r²SCAN+U (U = 1.7 eV on Mn), with Bader's analysis of the density", "program": "our DFT code", "known_error": "In our tests on over 100 crystals, our DFT code's and VASP's mean charges of an element differed by 0.01 e in the median, and by about 0.3 e at most, in perchlorates, where our DFT code's match a calculation with all the electrons."}, "notes": ["A Bader charge is not an oxidation state: in a salt it's usually smaller, and in an alloy it also counts how the atoms share the space.", "Our own script averages the atoms' charges, and gives any maximum of the density on a bond between two like atoms of a non-metal or metalloid to those atoms.", "The values leave out spin–orbit coupling.", "The remaining notes are on the crystal's structure and ground state.", "Nearly all the compounds of Cm from which the hull is built are copies of like elements' compounds, so a missing competing phase is likelier than usual.", "In our tests on oxides, the gap in r²SCAN with a U missed measured ones by 0.5 eV on average, and was about as often too wide as too narrow.", "With spin–orbit coupling a gap in r²SCAN+U is usually too narrow, so it needn't be nearer the real one than the gap without.", "r²SCAN+U can choose the wrong magnetic order, or give one to a crystal that really has none."], "caution": "The crystal's structure or ground state is in some doubt; see the notes after the results.", "structure": {"cell": {"a": 5.387, "b": 5.523, "c": 9.382, "beta": 125.19}, "sites": [["Mg", "2a", 0, 0, 0], ["Mn", "2d", 0.5, 0, 0.5], ["Cm", "4e", 0.2379, 0.0511, 0.7498], ["O", "4e", 0.1739, 0.1992, 0.456], ["O", "4e", 0.2557, 0.718, 0.4529], ["O", "4e", 0.3454, 0.0223, 0.2597]], "relaxed_in": "r²SCAN+U (U = 1.7 eV on Mn)", "starting_structure": "a guess, made by putting other elements into another crystal's structure, with its cell estimated from like compounds, by learned potentials and a fit to DFT's volumes"}, "values": {"mean_charges_e": {"Mg": 1.75, "Mn": 2.0, "Cm": 2.12, "O": -1.33}, "mean_basin_volumes_Å3": {"Mg": 4.4, "Mn": 6.5, "Cm": 16.1, "O": 11.8}}, "ground_state": {"method": "r²SCAN+U", "program": "our DFT code", "energy_above_hull_meV_per_atom": 0, "magnetic_order": "antiferromagnetic"}, "notes_on_the_results": {"notes": ["The remaining notes are on the crystal's structure and ground state.", "The ground state's band edges weren't searched for again with spin–orbit coupling, so its gap with that may be too wide."]}, "run_times": {"this_property": ["Our DFT code, r²SCAN+U single point with Bader charges (40 atoms, 96 k-points, spin-polarised): 5.0 min on 16 vCPUs (Intel Xeon)."]}}